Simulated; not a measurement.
{"formula": "Rb2AgCuBr4Cl2", "space_group": "I4/mmm", "property": "plasma frequency and Fermi velocity", "method": {"name": "r²SCAN+U+rVV10 (U = 3 eV on Cu)", "program": "The DFT code and BoltzTraP2 26.3.1", "known_error": "In our tests on 28 metals, its plasma frequencies missed the measured ones by 13% in the median and were mostly too high, most of all in the magnets Fe and FeSn, at 1.7 and 2.6 times the measured."}, "notes": ["BoltzTraP2 interpolated the bands from 180 irreducible k-points. The sums over the Fermi surface are at 300 K, without spin–orbit coupling. The plasma frequency is Drude's, unscreened. All electrons are taken to have one mean free path λ, which isn't calculated. Correlations that make electrons heavier are left out."], "caution": "The crystal's structure or ground state is in some doubt; see the notes after the results.", "structure": {"cell": {"a": 7.33, "c": 10.207}, "sites": [["Rb", "4d", 0, 0.5, 0.25], ["Ag", "2a", 0, 0, 0], ["Cu", "2b", 0, 0, 0.5], ["Br", "8h", 0.2655, 0.2655, 0], ["Cl", "4e", 0, 0, 0.2369]], "relaxed_in": "r²SCAN+U+rVV10 (U = 3 eV on Cu)", "starting_structure": "a calculated one from the Open Quantum Materials Database"}, "values": {"plasma_frequency_eV": 1.83, "rms_fermi_velocity_1e5_m_per_s": 4.59, "resistivity_times_mean_free_path_1e-16_ohm_m2": 69.9, "lowest_plasma_frequency_eV": 1.21, "highest_plasma_frequency_eV": 2.07, "resistivity_times_mean_free_path_along_best_axis_1e-16_ohm_m2": 55.1, "resistivity_times_mean_free_path_along_worst_axis_1e-16_ohm_m2": 151}, "ground_state": {"method": "r²SCAN+U+rVV10", "program": "dft", "energy_above_hull_meV_per_atom": 22, "magnetic_order": "none"}, "notes_on_the_results": {"notes": ["The plasma frequency is 2.07 eV in the ab plane and 1.21 along c, with a root mean square of 1.83. On their own k-mesh, these sums have 0.17 states per eV and atom at the Fermi level.", "The resistivity times λ is 55.1 × 10⁻¹⁶ Ω m² in the ab plane and 151 along c, with a harmonic mean of 69.9.", "The remaining notes are on the crystal's structure and ground state.", "The crystal comes out as a metal with its U, which suits insulators: a U favours moments, and an order of charges or orbitals that would open a gap can be missed."]}, "run_times": {"this_property": ["r²SCAN+U+rVV10 single point with band energies, 5 runs (10 atoms, 7×7×7 k-mesh): from 10 s (bands at 40 k-points) to 56 s (bands at 180 k-points) on 16 vCPUs (Intel Xeon), summing to 2.0 min.", "BoltzTraP2, band interpolation and Boltzmann transport, 3 runs (10 atoms, 2 bands): from 2 s (40 irreducible k-points) to 3 s (75 irreducible k-points) on 4 vCPUs (Intel Xeon), summing to 7 s.", "Together these used 33 vCPU-minutes."]}}